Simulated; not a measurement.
{"property": "core-level binding energies and their shifts (XPS)", "surface": "bare Ge(100), with buckled dimers (p(2×2))", "species": "Si2H6 (disilane), after a reaction on the surface. It is split into 2 × SiH3 (bonded to the surface's Ge). Within the adsorbate 1 Si–Si bond opened.", "structure_from": "r²SCAN+rVV10 in our DFT code relaxed it, after a search with a learned potential. That search was for the whole adsorbate and met this product on the way, so other products may lie lower, and the barrier to it wasn't calculated. In that functional it lies at -1.98 eV from the clean slab and the free adsorbate.", "series": ["Core levels of the products of the adsorption of Si2H6 on the bare (100) faces of group IV, changing the crystal", "Core levels of the products of the adsorption of Si2H6 on Ge(100), changing how the surface is ended"], "slab": "The slab was cut from the bulk crystal, with 7 atomic layers and an H-capped back. The lowest 2 layers and their H are held. Here its cell has 56 Ge, 22 H and 2 Si in all, on 1.28 nm², which makes 0.78 of the added species per nm². The p(2×2) buckling stands in for the real face's closely related c(4×2).", "definition": "A binding energy is the energy that takes one electron out of that atom's core shell, with the other electrons relaxed and the nuclei held, as in the main line of an X-ray photoelectron spectrum (XPS). It counts from the clean face's vacuum level, with the substrate's own lines held where they are on the clean face, as spectra are aligned in practice. A measured spectrum counts from the sample's Fermi level, and so lies several eV lower, so it's the distances between the lines here, the substrate's included, that compare with one. A shift is this line less the other, so that a positive one is a higher binding energy. Its initial-state part is the change in the depth of the shell's Kohn–Sham level without a hole, and its final-state part is the rest, which is negative where the hole is better screened. Satellites, multiplets and vibrations are left out.", "method": "Plane-wave PAW DFT in VASP 6.6.1, in r²SCAN, HSE06 and PBEsol, all on that one structure, with a cutoff of 450 eV, real-space projectors, Gaussian smearing of 0.05 eV, a shifted 2×2 mesh, and the Coulomb kernel cut off across the vacuum. The PAW files are Ge_d, H and Si_GW. Each energy is the difference of two self-consistent total energies, with and without the hole (ΔSCF). The hole is spherical and has no spin, and the rest of the core is frozen. The runs have no spin. The electron leaves the slab. Our own classical correction turns the thin slab, with a hole in every cell, into a thick solid with one hole. It treats the hole as a charge in a layered dielectric (after Komsa and Pasquarello, Phys. Rev. Lett. 110, 095505, 2013), whose permittivity is the slab's own answer to a field in r²SCAN. With a hole the bands' fillings are held, with few or no empty bands, so VASP's warnings of too few bands and of their order are expected. The energy is minimised until a step gains under 3 meV, or for at most 16 steps (twice, if those still gain over 30), in PBEsol from the ground state's orbitals, and then in each other functional from the last one's. That aims at the state which grows out of the ground state, though where the hole pulls an empty level down, electrons can drift into it. Ge's 3d shell is in the valence, so a hole in its 3p shell stands in for one in 3d. HSE06 took one point of that mesh, plus r²SCAN's change from there to the whole mesh. Charges are Bader's, from critic2, and count the hole's own. They're only a rough guide to a shift, since a hole makes its atom's basin swell, and the border between two atoms of one element moves easily. So a species' gain of Bader electrons overstates what the hole draws from the slab, most of all where its atom is bonded to the surface. A bond here is a distance within about 0.4 Å of the sum of two covalent radii. For H that is 0.3 Å, so a line's fragment may be named without an H that bridges to the surface.", "scale": "The calculation gives only differences, so each functional is made to match one measured line of each element, which no shift depends on: Si 2p3/2 at 107.1 eV in SiH4 gas (our estimate from the 107.3 eV that Ozaki et al., 2016 give for Si 2p, which we take for the doublet's centre); Ge 3d5/2 at 36.85 eV in GeH4 gas (our estimate from the unresolved doublet's 36.9 eV in Perry and Jolly, 1973, on a later calibration).", "known_errors": "Our lab check was on bare and ended faces of Si, Ge, diamond and SiC, small organic molecules on Si and Ge, and bare III–V faces. r²SCAN missed 31 measured shifts between two lines of one element in one sample by 0.12 eV on average, or 25% of their mean size (HSE06 by 0.12 eV and PBEsol by 0.14 eV), and by 0.6 at most, and had the right sign in 24 of the 25 of 0.2 eV or more. It missed 6 distances between lines of unlike elements by 0.17 eV on average, or 0.06% (HSE06 by 0.16 eV and PBEsol by 0.24 eV), and by 0.3 at most. In a change of those from one species or surface to another it missed by 0.23 eV, or 25% of the changes' mean size. That met our own marks. It had no case like this one, with such a species on this sort of substrate, so these values' errors may be larger. On the molecules by which we chose the PAW files, r²SCAN's shifts differed on average from those of all-electron PySCF, whose whole core relaxes, by 0.18 eV for Si (7%; 6 molecules; 0.11 eV in the final-state part alone) and 0.04 eV for Ge (1%; 5 molecules; 0.10 eV in the final-state part alone). In tests on a few insulators and semiconductors, a line moved by 0.03 eV on average and 0.16 at most with the holes twice as far apart, at the same coverage (21 holes, in PBEsol); by 0.03 eV on average and 0.10 at most with a thicker slab (9 holes, in PBEsol); by 0.01 eV on average and 0.08 at most with a finer k-mesh (15 holes, in PBEsol); by 0.03 eV on average and 0.13 at most with a cutoff of 600 eV and exact projectors (9 holes, in r²SCAN). No shift of a surface species from a free molecule was checked against measurements, and such a one also has the error of the face's vacuum level. The lines are for this coverage, and include the field of the species in the other cells. In three PBEsol tests outside metals, a quarter of the coverage moved a line by 0.14 to 0.37 eV, or 14 to 27% of the species' change to the vacuum level. A line also depends on its structure: bonds 0.02 Å shorter moved one molecule's Hf 4f by 0.22 eV.", "substrate": {"about": "Its own lines are of a hole on one atom near the clean slab's middle, which is only 4 Å under its outermost atoms, moved by their initial-state shifts to the mean of that element's atoms there.", "binding_energy_eV": {"Ge 3d5/2": {"r²SCAN": 33.8, "HSE06": 33.82, "PBEsol": 33.82}}, "standard_deviation_of_those_atoms'_levels_in_r²SCAN_eV": {"Ge": 0.07}, "electronic_permittivity_in_the_slab's_middle_in_r²SCAN": 15.8, "change_of_the_vacuum_level_from_the_clean_face's_in_r²SCAN_eV": -0.06}, "lines": [{"line": "Si 2p3/2", "atom": "Si1", "which_is": "Si in SiH3, bonded to 3 H, and to Ge of the surface", "atoms_like_it_with_itself": 2, "bond_lengths_ang": {"H": [1.49, 1.49, 1.49], "surface Ge": [2.38]}, "height_over_the_clean_face's_outermost_heavy_atom_ang": 1.8, "binding_energy_eV": {"r²SCAN": 104.73, "HSE06": 104.72, "PBEsol": 104.7}, "shifts": [{"from": "free Si2H6's Si bonded to 3 H and Si", "eV": {"r²SCAN": -1.85, "HSE06": -1.88, "PBEsol": -1.92}, "initial-state_part_in_r²SCAN_eV": 0.27, "final-state_part_in_r²SCAN_eV": -2.12}], "in_r²SCAN": {"bader_charge_without_and_with_the_hole_e": [2.06, 1.09], "species'_gain_of_bader_electrons_with_the_hole": 0.7, "range_of_the_like_atoms'_initial-state_shifts_from_this_one_eV": [0.0, 0.19], "correction_for_the_hole's_images_already_included_eV": 2.57}}, {"line": "Ge 3d5/2", "atom": "Ge2", "which_is": "surface Ge bonded to 3 Ge, and to Si of the species", "atoms_like_it_with_itself": 2, "bond_lengths_ang": {"Ge": [2.46, 2.46, 2.51], "species Si": [2.38]}, "height_over_the_clean_face's_outermost_heavy_atom_ang": -0.4, "binding_energy_eV": {"r²SCAN": 33.67, "HSE06": 33.71, "PBEsol": 33.71}, "shifts": [{"from": "the substrate's own line", "eV": {"r²SCAN": -0.13, "HSE06": -0.11, "PBEsol": -0.11}, "initial-state_part_in_r²SCAN_eV": -0.25, "final-state_part_in_r²SCAN_eV": 0.12}], "in_r²SCAN": {"bader_charge_without_and_with_the_hole_e": [-0.16, -0.66], "range_of_the_like_atoms'_initial-state_shifts_from_this_one_eV": [0.0, 0.21], "correction_for_the_hole's_images_already_included_eV": 2.29}}], "agreement_of_the_functionals": {"shifts_whose_sign_they_agree_on": 2, "shifts_whose_sign_they_disagree_on": 0, "their_mean_span": "0.04 eV, or 4% of the shifts' mean size"}, "clean_face's_top_atoms'_binding_energies_in_r²SCAN_eV": ["Ge bonded to 3 Ge, 0.0 Å deep: 33.29", "Ge bonded to 4 Ge, 1.6 Å deep: 33.65", "Ge bonded to 3 Ge, 0.8 Å deep: 33.86"], "structure": {"about": "In Å, with z along the outward normal. The atoms with lines are numbered, and the rest of the species and the slab's nearest atoms follow.", "cell_ang": [[11.313, 0.0, 0.0], [0.0, 11.313, 0.0], [0.0, 0.0, 23.0]], "atoms": ["Si1 0.00 0.00 0.00", "Ge2 -0.51 0.49 -2.27", "Si -3.03 3.00 -0.12", "H -1.91 3.60 0.65", "H -4.08 4.04 -0.32", "H -3.61 1.87 0.65", "H 0.45 1.23 0.70", "H -1.20 -0.53 0.69", "H 1.08 -1.02 0.06", "Ge -2.28 2.26 -2.25", "Ge -1.59 -1.37 -3.46", "Ge 1.36 1.58 -3.46"]}, "run_times": ["the ground state of a slab in VASP, in PBEsol and then r²SCAN, with its answer to a field (80 atoms): 904 s on 16 vCPUs (Intel Xeon).", "the ground state of a slab in VASP, in PBEsol and then r²SCAN and then HSE06 (80 atoms): 1,994 s on 16 vCPUs (Intel Xeon).", "a core hole of a slab in VASP, in PBEsol and then r²SCAN, 2 runs (80 atoms): 366 to 477 s each on 16 vCPUs (AMD EPYC).", "a core hole of a slab in VASP, in PBEsol and then r²SCAN and then HSE06, 2 runs (80 atoms): 1,463 to 1,868 s each on 16 vCPUs (AMD EPYC, Intel Xeon)."]}